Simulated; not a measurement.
{"formula": "AgAs2O6", "space_group": "C2/c", "property": "effective masses", "method": {"name": "r²SCAN without spin–orbit coupling or phonons, as the bare bands' conductivity masses, averaged over each edge's carriers at 300 K", "program": "The DFT code and BoltzTraP2 26.3.1"}, "notes": ["A carrier's mass is the harmonic mean over directions.", "The distance to the next band is the least at one k-point, among the states within 0.1 eV of the edge.", "The moments are held in their order, which a real crystal may have lost at 300 K. Another order, even of nearly the same energy, can halve or double a heavy mass.", "The remaining notes are on the crystal's structure and ground state.", "r²SCAN can choose the wrong magnetic order, or give one to a crystal that really has none."], "caution": "Some of these results are doubtful; see the notes after them.", "structure": {"cell": {"a": 11.279, "b": 9.095, "c": 5.293, "beta": 109.81}, "sites": [["Ag", "4e", 0, 0.1248, 0.25], ["As", "8f", 0.2298, 0.4015, 0.241], ["O", "8f", 0.113, 0.0833, 0.6537], ["O", "8f", 0.1625, 0.497, 0.4467], ["O", "8f", 0.1704, 0.2352, 0.1939]], "relaxed_in": "r²SCAN", "starting_structure": "a calculated one from the Alexandria database"}, "values": {"electron_mass_mₑ": 4.5, "electron_masses_by_direction_mₑ": {"at 2° from a": 3.4, "along b": 4.4, "at 2° from the normal to the ab plane": 7.0}, "electron_density_of_states_mass_mₑ": 5.0, "effective_density_of_conduction_states_at_300_K_per_cm3": 2.8e+20, "distance_to_the_next_conduction_band_of_its_spin_eV": 0.03, "hole_mass_mₑ": 3.1, "hole_masses_by_direction_mₑ": {"along a": 1.8, "along b": 3.1, "normal to the ab plane": 9.9}, "hole_density_of_states_mass_mₑ": 5.0, "effective_density_of_valence_states_at_300_K_per_cm3": 2.8e+20, "distance_to_the_next_valence_band_of_its_spin_eV": 0.0}, "ground_state": {"method": "r²SCAN", "program": "dft", "energy_above_hull_meV_per_atom": 84, "magnetic_order": "antiferromagnetic"}, "notes_on_the_results": {"notes": ["The gap of these bands, 0.50 eV, is well under HSE06's, 1.88, so their edges may be other states than the real ones, or have other shapes.", "The magnetic cell is twice as large as the crystal's primitive cell. That folds the bands, so the next band can be the same one, brought from another wavevector.", "The remaining notes are on the crystal's structure and ground state.", "Started from a learned potential's guess instead, DFT relaxes the crystal into another form, with space group C2/c and 14.12 Å³ per atom, which is 9 meV per atom lower.", "The crystal lies 84 meV per atom above another structure of this formula, one from our own calculations in space group C2/c too but with its atoms arranged differently.", "Without a U, the gap in r²SCAN of a compound with moments on an open d shell can be several times too narrow."], "on_the_method": {"known_error": "We have no test on magnets or on bands as narrow as its electrons' and holes', whose masses depend strongly on the functional, and whose real carriers often hop as small polarons."}}, "run_times": {"this_property": ["r²SCAN single point with band energies, 6 runs (36 atoms, 192 k-points, spin-polarised): from 57 s (bands at 1 k-point) to 3.8 min (bands at 320 k-points) on 16 vCPUs (AMD EPYC), summing to 14 min.", "BoltzTraP2, band interpolation and Boltzmann transport (36 atoms, 12 bands, 516 irreducible k-points): 6 s on 4 vCPUs (AMD EPYC).", "Together these used 3.7 vCPU-hours."]}}